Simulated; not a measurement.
{"formula": "In3AlSb4", "space_group": "I-42m", "property": "point defect", "of": {"defect": "Sn on In's site", "site": ["In", "4d", 0, 0.5, 0.25]}, "method": {"name": "HSE06 supercell at one k-point, with the atoms held where r²SCAN+rVV10 left them after a search in PBEsol, and corrected for its size", "program": "VASP 6.6.1, with our DFT code for the band gap and the permittivities, and pydefect 0.10.1 for the correction", "known_error": "Twenty donors' levels were 0.13 eV from measured ones on average, but the eight deeper than 0.1 eV were 0.3 off and the worst 1.2."}, "notes": ["Charges from +1 to −3 were calculated, in a supercell of 48 atoms whose images lie 12.0 Å apart. There, at one mean-value k-point, away from Γ, VASP relaxed 18 defect structures with PBEsol, and then, with r²SCAN+rVV10, the best at each charge that the defect held. A relaxation stops, often at its first step in the second functional, once it is predicted to gain under 4 meV more in the first or 8 meV in the second, and that gain is counted. One that runs out of steps may have up to 50 meV left. The size correction (after Kumagai and Oba) uses a static permittivity of 15.1 to 15.2 by axis. Of two sites it is on the one that is lowest at a charge of +1, by 0.05 eV in PBEsol. Its other charges were started only there, and on another site its levels may differ.", "Only the nearest neighbours are listed, so longer bonds may be left out.", "A shallow level's depth isn't the hybrid's own, since the model takes its mass and permittivity from the study in r²SCAN.", "The remaining notes are on the crystal's structure and ground state.", "Without spin–orbit coupling, a narrow gap in r²SCAN+rVV10 of a compound of Sb, Te, Hg or Tl can be too wide as well as too narrow.", "With spin–orbit coupling a gap in r²SCAN+rVV10 is usually too narrow, so it needn't be nearer the real one than the gap without."], "values": {"host_band_gap_eV": 0.83, "stable_charges": [1, 0], "transition_levels": [{"charges": "+1/0", "above_valence_band_eV": 0.83, "below_conduction_band_eV": 0.0, "kind": "shallow donor"}]}, "structure": {"cell": {"a": 6.425, "c": 12.845}, "sites": [["In", "2a", 0, 0, 0], ["In", "4d", 0, 0.5, 0.25], ["Al", "2b", 0, 0, 0.5], ["Sb", "8i", 0.2395, 0.2395, 0.3792]], "relaxed_in": "r²SCAN+rVV10", "starting_structure": "a guess, made by putting other elements into another crystal's structure, and relaxing or resizing it with learned potentials"}, "ground_state": {"method": "r²SCAN+rVV10", "program": "our DFT code", "energy_above_hull_meV_per_atom": 1, "magnetic_order": "none"}, "notes_on_the_results": {"notes": ["VASP then ran HSE06 on two of the defect's structures and on the perfect cell, with the atoms held. Those are the states that were stable in r²SCAN or might become so, and the hybrid hasn't tested any other charge. The valence-band top is the perfect cell's highest level, moved by r²SCAN's step from its k-point to the true top, and the gap of 0.8 eV is HSE06's by our DFT code. These values leave out spin–orbit coupling, which narrows the ground state's gap by 0.22 eV.", "As the Fermi level rises through the gap, the defect's charge goes from +1 to 0. (+1/0) is shallow: no deeper state of its electron was found, and a hydrogen-like model with a calculated band mass of 0.065 free-electron masses binds it by under 0.01 eV. No negative state was found to be stable in the gap.", "Counting from the valence-band top, the study from r²SCAN+rVV10's energies, in the same gap, has (+1/0) shallow, under 0.01 eV from the conduction-band bottom by a hydrogen-like model.", "At a charge of +1, it has 4 Sb at 2.83 Å, where In had 4 Sb at 2.81 Å."]}, "run_times": {"this_property": ["Our DFT code, r²SCAN single point, 2 runs (8 atoms): 7 s (32 k-points) and 11 s (147 k-points) on 4 vCPUs (AMD EPYC).", "Our DFT code, r²SCAN single point with band energies, 3 runs (8 atoms): from 11 s (5×5×5 k-mesh, bands at 3 k-points) to 20 s (5×5×5 k-mesh, bands at 61 k-points) on 4 vCPUs, summing to 48 s.", "Our DFT code, HSE06 single point with band energies (8 atoms, 75 k-points, bands at 1 k-point): 52 s on 16 vCPUs (AMD EPYC).", "Our DFT code, r²SCAN DFPT Γ-point phonons, permittivity and Born charges with their ground state (8 atoms, 147 k-points, further k-points of its own for the field's response): 71 s on 16 vCPUs (AMD EPYC).", "pydefect, finite-size charge corrections, 25 runs: 2 to 3 s each on 4 vCPUs, summing to 58 s.", "Its runs, timed or not, include those on the perfect crystal, and the semilocal search for the defect's structures."]}}